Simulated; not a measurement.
{"formula": "SrPd2Au4", "space_group": "I4/mmm", "property": "electric field gradients and quadrupole couplings", "method": {"name": "r²SCAN", "program": "our DFT code", "known_error": "These runs use's own PAW data, which differ from the ground state's."}, "notes": ["The gradients are for atoms at rest. Vzz is the tensor's principal value of largest size. A coupling is the size of eQVzz/h, for the isotope's tabulated quadrupole moment Q (Stone, IAEA, INDC(NDS)-0833, 2021).", "Spin–orbit coupling is left out, which can move the gradients at and beside Au. In our tests it moved some heavy elements' by next to nothing, and Bi's in Bi₂Se₃ by over half."], "caution": "Some of these results are doubtful; see the notes after them.", "structure": {"cell": {"a": 7.03, "c": 5.431}, "sites": [["Sr", "2a", 0, 0, 0], ["Pd", "4d", 0, 0.5, 0.25], ["Au", "8h", 0.3024, 0.3024, 0]], "relaxed_in": "r²SCAN", "starting_structure": "a calculated one from the Alexandria database"}, "values": {"sites": {"Sr": {"Vzz_1e21_V_per_m2": 1.35, "asymmetry": 0.0, "isotope": "87Sr", "quadrupole_coupling_size_MHz": 9.94, "highest_NQR_line_MHz": 1.66}, "Pd": {"Vzz_1e21_V_per_m2": -3.32, "asymmetry": 0.0, "isotope": "105Pd", "quadrupole_coupling_size_MHz": 53.0, "highest_NQR_line_MHz": 15.9}, "Au": {"Vzz_1e21_V_per_m2": 20.3, "asymmetry": 0.79, "Vzz_axis": "at right angles to c (towards a neighbouring Sr)", "isotope": "197Au", "quadrupole_coupling_size_MHz": 269, "highest_NQR_line_MHz": 148}}}, "ground_state": {"method": "r²SCAN", "program": "our DFT code", "energy_above_hull_meV_per_atom": 20, "magnetic_order": "none"}, "notes_on_the_results": {"notes": ["By Löwdin's projections in our DFT code, Au's d orbitals hold 9.73 electrons, and dxy + dx²−y² − (dxz + dyz)/2 − dz² is −0.01, with z along the axis of Vzz. These counts move charge from anions to cations, so they compare only between sites with like neighbours, and to about 0.03 electron. A positive imbalance makes Vzz more positive, but uneven p orbitals, which aren't counted, often outweigh it.", "The gradient at Pd is what is left of large parts that cancel. In our repeats of gradients over 0.3 × 10²¹ V/m² that passed our other checks, our DFT code's and VASP's sizes differed by over a quarter at 3 of 36 sites of Pd.", "The gradient at Au is less sure than the known error says. Those of linear gold(I) were 11 to 38% too small, and those of square-planar gold(III) up to 1.9 mm/s off, most of all where the measured one is near zero.", "At Sr and Pd, a coarser mesh of k-points may change the gradient by up to a quarter, or by 0.04 × 10²¹ V/m² where it is small."]}, "run_times": {"this_property": ["Our DFT code, r²SCAN single point with electric field gradients (7 atoms, 2,880 k-points): 1.8 min on 4 vCPUs (Intel Xeon).", "Our DFT code, r²SCAN single point with electric field gradients on a coarser k-mesh as a check (7 atoms, 1,372 k-points): 28 s on 4 vCPUs (Intel Xeon).", "Our DFT code, r²SCAN single point (7 atoms, 9×9×9 k-mesh): 19 s on 4 vCPUs (AMD EPYC).", "Together these used 10 vCPU-minutes."]}}